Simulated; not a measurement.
{"material": "amorphous SiO₂/largely crystalline HfO₂ with an oxide layer of 50% B and 50% Zr", "family": "dipole layers between amorphous silica and largely crystalline hafnia", "design": {"dopant": "B", "codopant": "Zr", "share": 50}, "added_cations_1e14_per_cm2": {"B": 3.63, "Zr": 3.63}, "method": "Learned potentials made this structure. NEP89 quenched the two films, and PET-MAD relaxed them, and then, with every mass set to 25 u, melted the middle of the stack at 5000 K, held it at 3200 K for 4.5 ps, cooled it to 1400 K in 9 ps and then to 100 K, and relaxed it. r²SCAN at 500 eV (PAW, Γ point, dipole correction) then relaxed it for up to 12 steps, towards 0.12 eV/Å. Atoms tagged 0 stayed where the potentials put them, and those tagged 2 moved as one body. The undoped stacks' and crystalline oxides' values were calculated beforehand in the DFT code, with the same PAW files. A threshold shift is the vacuum step of a blank, which is the same stack with a layer of HfO₂, less this stack's.", "check_against_measurements": "This method missed its check: for six elements, differences between mean shifts were 0.32 V off, where 0.25 was allowed and predicting no change gives 0.44. That supports a large change's direction, and not its size. The other quantities are unchecked. No measured shift was compared for B. No measured shift was compared for Zr.", "limits": "There is no silicon channel, gate metal or fixed charge, and the layer was put at the interface by hand. The potentials have no explicit long-range electrostatics. PET-MAD's energies favour large dipoles more than r²SCAN's do, so it probably exaggerates differences between layers. The slab's free faces can set its gap. The melt's height is fixed by an assumed volume for each oxide, which the added thickness mostly repeats.", "note": "This is one small glass. Its step scatters from glass to glass by 0.6 to 1.2 V, depending on the layer, so only the mean of many is a prediction. A state's shares are as the DFT code divides it among the atoms, and another division would give other shares.", "zero_of_the_shifts": "The blank only adds HfO₂ to HfO₂, which should shift nothing, yet its vacuum step lies 0.26 ± 0.05 V from that of the stack with no layer, for an unknown cause. So the zero of these shifts is unsure by about that much, and those from the blank were mostly more negative than the measured ones. This layer's mean shift is negative from the blank and positive from the stack with no layer, so the calculation doesn't show which way it moves a threshold.", "threshold_shift_of_all_cells_V": {"mean": -0.126, "standard_error": 0.064, "cells": 127, "mean_from_the_stack_with_no_layer": 0.138}, "r2SCAN": {"vacuum_step_hafnia_less_silica_eV": -2.109, "slab_gap_eV": 3.877, "highest_filled_state_shares": {"O": 0.95, "Si": 0.05, "Hf": 0.0, "B": 0.0, "Zr": 0.0}, "lowest_empty_state_shares": {"O": 0.38, "Si": 0.0, "Hf": 0.61, "B": 0.01, "Zr": 0.0}, "threshold_shift_V": 1.141, "largest_force_left_eV_per_angstrom": 0.06, "dopants": {"B": {"effective_coordination_number": 2.91, "oxygen_bond_angstrom": 1.37, "share_of_its_oxygens_on_Si": 0.0, "share_of_its_oxygens_on_Hf": 1.0}, "Zr": {"effective_coordination_number": 4.36, "oxygen_bond_angstrom": 2.014, "share_of_its_oxygens_on_Si": 0.35, "share_of_its_oxygens_on_Hf": 0.71}}, "Si_O_Si_bridges": 44, "oxygens_on_one_Si": 9, "O_O_bonds": 0}, "structure_from_the_learned_potentials": {"cell_angstrom": [10.5, 10.5, 29.0], "elements": "O O O Si O O Si O O Si Si Si O O Si Si O Si O Si O Si Si Si O O Si O Si O O O Si Si O O Si O O Si O O Si O O O O O O O O O O Si O Si Si O O Si O O O O O O O O Si O O O O Hf Hf O O O O O O O O Hf Hf O O Hf O O O Hf O O O O Hf Hf O O O O Hf O Hf O O O Hf O Hf Hf O O O O O Hf Hf Hf O O O Hf Hf O O Hf O Hf O O O Hf O Hf O O O O Hf O Hf O O B O Zr O B O B O O Zr O O O O O O O B Zr O Zr", "tags": "0110111100111100010000100000110111010111101111010000110011100111100010102121122122212112121111111122221112222122121112211221221112222211211222111111111111111111111111", "positions_angstrom": [[9.99, 1.163, 5.454], [7.018, 2.867, 12.814], [6.628, 0.954, 10.982], [6.334, 0.602, 7.244], [10.277, 8.34, 9.424], [7.899, 7.397, 12.169], [8.92, 6.588, 13.142], [0.929, 9.554, 11.51], [8.33, 4.993, 7.947], [7.31, 4.896, 9.211], [10.198, 1.865, 9.338], [4.25, 7.557, 9.843], [8.759, 9.998, 10.712], [0.106, 2.725, 10.665], [10.016, 8.405, 7.835], [2.273, 7.023, 7.064], [2.165, 5.665, 6.166], [6.626, 6.879, 11.296], [5.89, 4.426, 8.53], [10.462, 2.546, 6.243], [2.137, 4.033, 8.236], [7.879, 7.685, 6.021], [3.257, 2.207, 11.263], [8.198, 4.75, 6.33], [9.816, 9.944, 7.334], [5.176, 10.099, 6.692], [4.969, 8.501, 6.914], [7.59, 0.715, 6.226], [7.297, 4.296, 12.138], [7.172, 6.374, 9.857], [8.616, 7.689, 7.458], [6.13, 5.486, 12.195], [1.27, 5.901, 12.254], [10.316, 9.659, 10.344], [2.608, 6.528, 8.589], [7.678, 4.047, 10.572], [9.007, 10.452, 6.009], [0.886, 4.519, 13.048], [3.072, 3.576, 10.482], [7.735, 0.521, 9.939], [2.965, 0.755, 10.554], [3.49, 7.952, 6.47], [8.267, 8.147, 15.832], [8.581, 6.965, 14.702], [8.586, 1.79, 9.444], [0.252, 1.206, 13.973], [8.546, 9.016, 5.257], [10.43, 6.815, 12.621], [6.987, 0.029, 8.609], [0.841, 7.789, 7.113], [8.214, 6.169, 5.487], [1.482, 3.083, 5.883], [4.069, 5.933, 10.193], [6.11, 1.563, 12.361], [6.249, 7.796, 6.176], [5.566, 3.624, 7.131], [2.669, 5.061, 9.603], [5.442, 7.886, 10.998], [0.38, 0.422, 9.521], [2.477, 4.132, 6.651], [10.492, 2.224, 7.826], [8.554, 4.941, 13.011], [4.676, 2.176, 12.021], [3.109, 8.602, 10.409], [2.229, 2.086, 12.593], [5.664, 2.043, 7.444], [4.088, 3.887, 6.503], [4.992, 8.235, 8.503], [2.556, 9.829, 11.289], [6.736, 4.058, 6.083], [1.461, 5.58, 10.68], [9.41, 3.754, 5.9], [3.652, 0.446, 21.729], [6.302, 10.153, 17.958], [2.239, 5.702, 22.214], [0.514, 1.869, 17.053], [2.33, 9.186, 20.095], [8.86, 2.204, 23.694], [8.862, 9.2, 23.695], [7.334, 5.67, 20.05], [1.124, 0.453, 21.929], [6.375, 3.954, 21.929], [0.802, 9.203, 23.741], [5.103, 5.079, 16.869], [10.156, 0.452, 23.321], [10.389, 4.852, 15.981], [6.202, 6.377, 18.146], [2.24, 9.202, 22.214], [8.425, 4.132, 17.9], [8.861, 5.704, 23.696], [2.174, 2.96, 15.192], [9.419, 4.019, 19.568], [8.323, 0.307, 17.674], [2.256, 5.804, 20.111], [6.629, 5.034, 15.62], [4.106, 1.798, 14.923], [1.136, 7.529, 19.566], [3.148, 4.128, 19.546], [8.903, 7.447, 21.736], [3.61, 9.2, 23.687], [8.904, 0.448, 21.738], [0.801, 2.203, 23.742], [2.295, 0.606, 14.31], [4.332, 9.388, 18.102], [2.628, 9.252, 16.984], [6.376, 0.455, 21.928], [3.65, 3.95, 21.731], [1.122, 3.952, 21.926], [4.903, 7.452, 23.316], [8.457, 2.207, 20.0], [7.492, 9.203, 22.222], [2.238, 2.203, 22.213], [7.438, 9.24, 19.738], [6.049, 2.203, 23.742], [3.056, 4.45, 17.551], [2.377, 0.623, 17.928], [5.417, 7.758, 13.679], [4.903, 0.451, 23.314], [10.156, 3.952, 23.32], [9.034, 0.3, 19.574], [2.804, 2.193, 20.043], [1.125, 7.452, 21.928], [6.376, 7.454, 21.93], [1.247, 3.822, 16.847], [4.903, 3.952, 23.315], [6.05, 5.702, 23.743], [8.999, 9.46, 15.253], [4.323, 6.094, 13.795], [3.606, 9.61, 15.282], [7.49, 2.204, 22.22], [3.608, 2.2, 23.684], [3.61, 5.704, 23.686], [0.803, 5.701, 23.74], [10.155, 7.452, 23.32], [5.14, 4.658, 19.261], [8.466, 7.424, 19.234], [3.652, 7.448, 21.729], [5.688, 0.666, 16.283], [9.991, 8.763, 19.554], [8.9, 3.951, 21.738], [7.491, 5.703, 22.222], [6.05, 9.205, 23.742], [3.616, 0.331, 19.629], [9.986, 6.112, 19.558], [5.177, 2.993, 16.692], [3.462, 3.091, 14.735], [8.681, 2.398, 15.384], [9.692, 0.731, 15.756], [2.605, 6.505, 12.954], [6.195, 5.557, 19.229], [6.714, 8.698, 16.088], [5.059, 1.854, 16.031], [1.692, 7.705, 17.708], [3.024, 9.986, 12.844], [8.442, 4.284, 15.953], [4.106, 6.341, 15.725], [6.171, 0.41, 13.466], [0.787, 3.778, 18.856], [4.092, 4.098, 14.172], [1.199, 10.18, 15.776], [8.694, 7.579, 17.281], [5.479, 0.871, 19.226], [1.084, 1.129, 18.086], [0.353, 2.756, 12.608], [0.38, 0.827, 19.163], [5.485, 9.444, 14.596]]}, "structure_after_r2SCAN": {"cell_angstrom": [10.5, 10.5, 29.0], "elements": "O O O Si O O Si O O Si Si Si O O Si Si O Si O Si O Si Si Si O O Si O Si O O O Si Si O O Si O O Si O O Si O O O O O O O O O O Si O Si Si O O Si O O O O O O O O Si O O O O Hf Hf O O O O O O O O Hf Hf O O Hf O O O Hf O O O O Hf Hf O O O O Hf O Hf O O O Hf O Hf Hf O O O O O Hf Hf Hf O O O Hf Hf O O Hf O Hf O O O Hf O Hf O O O O Hf O Hf O O B O Zr O B O B O O Zr O O O O O O O B Zr O Zr", "tags": "0110111100111100010000100000110111010111101111010000110011100111100010102121122122212112121111111122221112222122121112211221221112222211211222111111111111111111111111", "positions_angstrom": [[9.99, 1.163, 5.454], [6.992, 2.914, 12.806], [6.631, 1.038, 10.919], [6.334, 0.602, 7.244], [10.271, 8.359, 9.426], [7.936, 7.411, 12.094], [8.966, 6.605, 13.045], [0.959, 9.573, 11.483], [8.33, 4.993, 7.947], [7.31, 4.896, 9.211], [10.203, 1.891, 9.336], [4.242, 7.547, 9.818], [8.765, 10.036, 10.713], [0.109, 2.775, 10.649], [10.016, 8.405, 7.835], [2.273, 7.023, 7.064], [2.165, 5.665, 6.166], [6.634, 6.911, 11.255], [5.89, 4.426, 8.53], [10.462, 2.546, 6.243], [2.137, 4.033, 8.236], [7.879, 7.685, 6.021], [3.277, 2.201, 11.184], [8.198, 4.75, 6.33], [9.816, 9.944, 7.334], [5.176, 10.099, 6.692], [4.969, 8.501, 6.914], [7.59, 0.715, 6.226], [7.311, 4.319, 12.115], [7.163, 6.382, 9.826], [8.616, 7.689, 7.458], [6.154, 5.513, 12.166], [1.31, 5.902, 12.21], [10.322, 9.682, 10.339], [2.608, 6.528, 8.589], [7.696, 4.056, 10.564], [9.007, 10.452, 6.009], [0.943, 4.534, 13.028], [3.114, 3.579, 10.428], [7.747, 0.547, 9.915], [3.007, 0.756, 10.459], [3.49, 7.952, 6.47], [8.331, 8.189, 15.673], [8.632, 6.952, 14.608], [8.594, 1.816, 9.422], [0.319, 1.133, 13.828], [8.546, 9.016, 5.257], [10.474, 6.827, 12.546], [6.987, 0.029, 8.609], [0.841, 7.789, 7.113], [8.214, 6.169, 5.487], [1.482, 3.083, 5.883], [4.08, 5.927, 10.18], [6.118, 1.607, 12.306], [6.249, 7.796, 6.176], [5.566, 3.624, 7.131], [2.679, 5.054, 9.58], [5.432, 7.896, 10.97], [0.384, 0.451, 9.528], [2.477, 4.132, 6.651], [10.492, 2.224, 7.826], [8.59, 4.955, 12.965], [4.673, 2.194, 11.991], [3.09, 8.59, 10.351], [2.241, 2.078, 12.492], [5.664, 2.043, 7.444], [4.088, 3.887, 6.503], [4.992, 8.235, 8.503], [2.579, 9.843, 11.209], [6.736, 4.058, 6.083], [1.468, 5.551, 10.646], [9.41, 3.754, 5.9], [3.772, 0.466, 21.485], [6.386, 10.141, 17.788], [2.36, 5.722, 21.97], [0.584, 1.891, 16.852], [2.43, 9.2, 19.838], [8.981, 2.224, 23.449], [8.983, 9.22, 23.45], [7.445, 5.669, 19.814], [1.245, 0.473, 21.684], [6.496, 3.974, 21.685], [0.923, 9.224, 23.496], [5.197, 5.092, 16.637], [10.277, 0.472, 23.076], [10.485, 4.904, 15.783], [6.339, 6.396, 17.9], [2.361, 9.222, 21.97], [8.495, 4.166, 17.636], [8.982, 5.724, 23.452], [2.209, 2.855, 15.0], [9.488, 4.044, 19.301], [8.43, 0.324, 17.456], [2.368, 5.809, 19.868], [6.686, 5.062, 15.358], [4.211, 1.824, 14.806], [1.233, 7.525, 19.354], [3.266, 4.144, 19.3], [9.024, 7.467, 21.492], [3.731, 9.22, 23.443], [9.025, 0.468, 21.493], [0.922, 2.223, 23.497], [2.328, 0.61, 14.207], [4.431, 9.399, 17.91], [2.686, 9.237, 16.828], [6.497, 0.475, 21.684], [3.771, 3.97, 21.486], [1.243, 3.972, 21.682], [5.024, 7.472, 23.071], [8.573, 2.221, 19.754], [7.612, 9.224, 21.977], [2.359, 2.224, 21.969], [7.544, 9.265, 19.528], [6.17, 2.223, 23.498], [3.157, 4.409, 17.299], [2.504, 0.68, 17.686], [5.485, 7.794, 13.566], [5.024, 0.472, 23.07], [10.277, 3.972, 23.076], [9.168, 0.314, 19.34], [2.9, 2.222, 19.809], [1.246, 7.472, 21.683], [6.498, 7.474, 21.686], [1.316, 3.837, 16.628], [5.024, 3.972, 23.07], [6.171, 5.722, 23.498], [9.004, 9.492, 15.005], [4.389, 6.138, 13.67], [3.652, 9.646, 15.157], [7.611, 2.224, 21.976], [3.729, 2.221, 23.44], [3.731, 5.724, 23.441], [0.924, 5.721, 23.496], [10.276, 7.472, 23.075], [5.242, 4.703, 19.031], [8.574, 7.445, 19.041], [3.773, 7.468, 21.485], [5.8, 0.67, 16.121], [10.099, 8.779, 19.346], [9.022, 3.971, 21.493], [7.612, 5.723, 21.978], [6.171, 9.225, 23.497], [3.712, 0.362, 19.392], [10.08, 6.123, 19.339], [5.359, 2.998, 16.547], [3.521, 3.07, 14.628], [8.874, 2.485, 15.094], [9.74, 0.732, 15.587], [2.645, 6.534, 12.879], [6.316, 5.576, 18.978], [6.776, 8.699, 15.964], [5.185, 1.869, 15.882], [1.779, 7.652, 17.505], [3.099, 10.012, 12.744], [8.534, 4.351, 15.679], [4.197, 6.437, 15.594], [6.247, 0.431, 13.376], [0.858, 3.793, 18.621], [4.112, 4.164, 14.188], [1.216, 10.156, 15.682], [8.829, 7.662, 17.108], [5.579, 0.89, 19.03], [1.198, 1.149, 17.852], [0.37, 2.775, 12.582], [0.516, 0.809, 18.936], [5.534, 9.474, 14.481]]}, "run_times": ["melt and quench of 2 cells with the learned potential PET-MAD, 64 runs (166 atoms): 2,030 to 6,661 s each on 4 vCPUs (AMD EPYC, Intel Xeon).", "r²SCAN relaxation, 127 runs (166 atoms): 93 to 760 s each on 16 vCPUs (AMD EPYC, Intel Xeon).", "HSE06 single point, 4 runs (166 atoms): 392 to 608 s each on 16 vCPUs (AMD EPYC)."]}